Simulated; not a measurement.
{"formula": "Ba4Zn3Si", "space_group": "Pmm2", "property": "magnetic moments under pressure", "method": {"name": "r²SCAN, from cells of slightly less and more volume with the shape and atoms relaxed, at 0 K", "program": "dft", "known_error": "In our tests of r²SCAN on three strongly magnetic metals, the net moment's fall with pressure was within 12% of the measured one in two of them, but three times too small in YFe₂, and in 29 crystals whose d ln m/d ln V was 1 or more, another meta-GGA found no magnetic order in half, and typically differed by a factor of two in the rest."}, "notes": ["The remaining notes are on the crystal's structure and ground state.", "r²SCAN can give a metal moments that are too large, or that the real one lacks, and can choose the wrong order."], "caution": "The crystal's structure or ground state is in some doubt; see the notes after the results.", "values": {"log_moment_slope_with_log_volume": 3.52, "hydrostatic_bulk_modulus_GPa": 23.7}, "structure": {"cell": {"a": 4.535, "b": 5.306, "c": 11.237}, "sites": [["Ba", "1a", 0, 0, 0], ["Ba", "1b", 0, 0.5, 0.5033], ["Ba", "1c", 0.5, 0, 0.7075], ["Ba", "1d", 0.5, 0.5, 0.2039], ["Zn", "1a", 0, 0, 0.3096], ["Zn", "1b", 0, 0.5, 0.8129], ["Zn", "1c", 0.5, 0, 0.3969], ["Si", "1d", 0.5, 0.5, 0.9028]], "relaxed_in": "r²SCAN", "starting_structure": "a calculated one from the Alexandria database"}, "ground_state": {"method": "r²SCAN", "program": "dft", "energy_above_hull_meV_per_atom": 52, "magnetic_order": "ferromagnetic", "kind_of_order_is_decided_in_this_method": false}, "notes_on_the_results": {"notes": ["With 2% less and more volume (steps of 0.02 in ln V), and the shape and atoms relaxed, in the same magnetic order, the pressure changes by +0.50 and −0.45 GPa, which is a bulk modulus of 23.7 GPa. Each 1% of volume changes a by 0.25%, b by 0.22% and c by 0.53%.", "The integral of the spin density's size, which is 0.15 μB per atom, changes by −6.82% when squeezed and by +7.26% when stretched, so d ln m/d ln V is 3.52. The net moment changes by −0.045 and +0.040 μB per formula unit.", "The remaining notes are on the crystal's structure and ground state.", "The magnetic order is undecided, since no order with opposed spins was tried."]}, "run_times": {"this_property": ["r²SCAN relaxation in a fixed cell, 8 runs (8 atoms, 336 k-points, spin-polarised): from 47 s (2 steps) to 2.3 min (4 steps) on 16 vCPUs, summing to 9.6 min."]}}